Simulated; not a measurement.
{"formula": "Hf6CrAs2", "space_group": "P-62m", "property": "relaxed structure and formation energy", "method": {"name": "r²SCAN", "program": "dft", "known_error": "On magnetic metals in our tests, it missed measured formation enthalpies by 0.08 eV per atom and volumes by 2% on average. Its competing phases and elements may have used any of our builds. Put on one zero, their energies agreed within 0.13 meV per atom in nine of ten, but about one magnetic run in fifty ended in another state."}, "notes": ["A learned potential took the relaxation's first steps, and DFT finished it. No distortion of lower symmetry was looked for, except any that an order of spins or orbitals brings, so the crystal may be unstable against one.", "The values with spin–orbit coupling rest on a further run, with no atom moved and the spins started along c. All the others leave it out.", "The hull is built from a list of measured and predicted phases of these elements, in the same method. Most of those were relaxed by a learned potential and then loosely by DFT, which in a few left the potential's cell as it was.", "In our tests the cohesive energies of 22 transition metals missed by 0.4 eV per atom on average, and a compound carries its elements' errors in proportion.", "The states at the Fermi level are averaged over about 0.1 eV.", "A label such as Hf1 counts that element's sites, in the structure's order.", "Our list of phases has no other structure of this formula, so none was compared.", "r²SCAN puts the magnetic metals Cr, Fe and Co too low in energy beside many of their compounds, so one that has been made can seem unstable, most of all where that element is among its competing phases. In our tests, the formation energies of CoSb, Co₂P, Zr₂Co, HfCo₂, FeGe, FeSi and Cr₃Si lay about 0.1 to 0.2 eV per atom above measured ones, but those of Pt's alloys with Cr or Fe (CrPt₃, FePt, FePt₃ and Fe₃Pt) lay about as far below.", "r²SCAN can give a metal moments that are too large, or that the real one lacks, and can choose the wrong order."], "structure": {"cell": {"a": 7.401, "c": 3.629}, "sites": [["Hf", "3f", 0.4082, 0, 0], ["Hf", "3g", 0.7496, 0, 0.5], ["Cr", "1a", 0, 0, 0], ["As", "2d", "1/3", "2/3", 0.5]], "relaxed_in": "r²SCAN", "before_relaxation": {"source": "a calculated one from the Open Quantum Materials Database", "space_group": "P-62m", "cell": {"a": 7.443, "c": 3.563}, "sites": [["Hf", "3f", 0.4081, 0, 0], ["Hf", "3g", 0.7509, 0, 0.5], ["Cr", "1a", 0, 0, 0], ["As", "2d", "1/3", "2/3", 0.5]]}}, "values": {"formation_energy_eV_per_atom": -0.551, "energy_above_hull_meV_per_atom": 89, "cohesive_energy_eV_per_atom": 5.82, "band_gap_eV": 0.0, "states_at_fermi_level_per_eV_per_atom": 0.54, "unenhanced_sommerfeld_coefficient_mJ_per_K2_per_mol_of_atoms": 1.28, "density_g_per_cm3": 12.28, "volume_Å3_per_atom": 19.13, "magnetic_order": "antiferromagnetic", "kind_of_order_is_decided_in_this_method": true, "net_moment_μB_per_formula_unit": 0.0, "formation_energy_with_spin_orbit_eV_per_atom": -0.553, "band_gap_with_spin_orbit_eV": 0.0, "states_at_fermi_level_with_spin_orbit_per_eV_per_atom": 0.56, "dimensions_of_bonding": 3, "is_polar": false, "nearest_neighbours_Å": {"Hf–Cr": 2.59, "Hf–As": 2.82}, "neighbours": {"Hf1": "4 As at 2.88 Å, 1 Cr at 3.02 Å and 8 Hf (2 at 3.11, 4 at 3.20 and 2 at 3.63 Å)", "Hf2": "2 Cr at 2.59 Å, 2 As at 2.82 Å and 10 Hf (8 at 3.11 to 3.21 and 2 at 3.63 Å)", "Cr": "9 Hf (6 at 2.59 and 3 at 3.02 Å)", "As": "9 Hf (3 at 2.82 and 6 at 2.88 Å)"}, "shortest_distances_of_other_pairs_Å": {"Cr–Cr": 3.63}, "lowest_mixture_of_other_formulas": [{"formula": "Hf3As", "space_group": "C2/c", "share_of_atoms": 0.889, "formation_energy_eV_per_atom": -0.719, "structure_is_from": "the Materials Project"}, {"formula": "Cr", "share_of_atoms": 0.111}], "energy_above_that_mixture_meV_per_atom": 89}, "notes_on_the_results": {"notes": ["Through its 4 As, Hf1 shares edges with 8 Hf, and corners with 16 Hf (Hf–As–Hf 68 to 141°). Through its 2 As, Hf2 shares edges with 2 Hf, and corners with 12 Hf (Hf–As–Hf 68 to 141°). That count leaves out Cr.", "The formation energy is relative to hcp Hf, antiferromagnetic bcc Cr and black As (not its usual form)."]}, "run_times": {"relaxation_and_ground_state": ["The learned potential PET-OMat, first guess at the structure, which DFT may not use (9 atoms): 8 s on 4 vCPUs (AMD EPYC).", "r²SCAN single point, 10 runs (9 atoms): from 17 s (297 k-points, light settings) to 78 s (686 k-points, spin-polarised) on 4 vCPUs, summing to 7.0 min.", "r²SCAN single point, 8 runs (spin-polarised): from 25 s (18 atoms, 162 k-points, light settings) to 3.9 min (36 atoms, 144 k-points, light settings) on 16 vCPUs, summing to 11 min.", "r²SCAN relaxation, 2 runs (spin-polarised): 23 s (9 atoms, 250 k-points, 6 steps) and 2.1 min (18 atoms, 112 k-points, 5 steps) on 16 vCPUs.", "r²SCAN single point with band energies (18 atoms, 336 k-points, bands at 147 k-points, spin-polarised): 2.0 min on 16 vCPUs (AMD EPYC).", "r²SCAN single point with density of states (18 atoms, 64 k-points, 512-point k-mesh for the density of states, spin-polarised): 58 s on 16 vCPUs (AMD EPYC).", "r²SCAN+SOC single point with density of states (18 atoms, 64 k-points, 512-point k-mesh for the density of states): 3.1 min on 16 vCPUs (AMD EPYC).", "Together these used 5.6 vCPU-hours."]}}